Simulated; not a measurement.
{"property": "capture of carriers at a defect's level", "host": "β-Si₃N₄", "formula": "Si3N4", "space_group": "P6_3/m", "defect": "an interstitial H", "symbol": "H_i", "level": "(+1/0)", "method": "Every value is calculated by DFT, and not measured, in our plane-wave PAW DFT code. Each is under its method's name: the screened hybrid HSE06; DD-r²SCAN, which is r²SCAN with a share of 1/ε∞ = 0.248 of unscreened exact exchange; the middle-range hybrid HISS; or plain r²SCAN, whose gap is too narrow. The cell has 168 sites, on r²SCAN's lattice, with one mean-value k-point and smooth cutoffs centred on 480 eV (HSE06 and HISS) and 510 eV (DD-r²SCAN and r²SCAN). Each charge's start came from a search of many sites, shapes and spins in r²SCAN and HSE06, on an earlier build. HSE06 relaxed those starts. To find two states that a downhill path joins, one charge's structure is then given the other charge and relaxed. Each method relaxed both states at those spins, and followed each along the line through the minima, with closed shells kept unpolarised. Lower electronic states were searched for at both minima's structures, and not at the other points. The points take a looser SCF tolerance than the default, which moved a test's energy by under 0.2 meV. Where the carrier leaves its orbital on the defect, the difference of the two curves is extended as a straight line. Levels have Kumagai and Oba's correction (Phys. Rev. B 89, 195205), and count from that method's own band edges. The ions beyond the cell are added, as a second vibration that a point charge displaces, to the relaxation energies, Huang–Rhys factors, light, barriers and cross-sections. Cross-sections follow Alkauskas, Yan and Van de Walle (Phys. Rev. B 90, 075202), on each method's anharmonic curves. All take HSE06's electron–phonon coupling with the bands within 26 meV of the edge, uncorrected for the cell's charge, and a point charge's Sommerfeld factor at HSE06's harmonic mean mass. That analysis is by our own code. There is no spin–orbit coupling, dispersion term, vibrational entropy or narrowing of the gap by vibrations.", "lab_check": {"result": "This kind missed most of the marks that were set before it was compared with measurements. Only its levels passed. The figures are HSE06's, mostly for Si, Ge and GaN, and no gate oxide or silicon nitride was checked.", "levels": "Passed in HSE06 and DD-r²SCAN, and missed in the other two. 55 of 57 were found, and missed by 0.13 eV on average (10% of the gap), and by up to 0.67. DD-r²SCAN's missed by 0.13, HISS's by 0.18 and r²SCAN's by 0.28. Differences within a host missed by 0.14 eV, which is 90% of their mean size, though those over 0.2 eV had the right sign in 93% of pairs. The only three in oxides (Ga₂O₃ and ZnO) were all about 0.4 eV too shallow (34 to 71% of their depth). HSE06's gaps of GaN and AlN are 8% too narrow, and the other hybrids' 5 to 16% too wide. Oxides' gaps may be further off.", "relaxation_energies": "Missed. 20 were too large by 0.17 eV on average (53% of the measured mean), as an offset and not a factor, and the other hybrids' were larger still. In GaN about 0.07 eV of that comes from how the measured ones are defined. Changes within a host were good to 28%, and those over 0.1 eV had the right sign in 96% of pairs. Ten phonon energies were 37% too low, largely as they leave out the ions beyond the cell.", "light": "Missed. All 16 energies were too low, by 0.45 eV on average (17%; DD-r²SCAN's missed by 12% and HISS's by 11%) and by up to 1.3 in ZnO, though changes over 0.2 eV within a host all had the right sign. Ten widths in GaN were within 11% on average, but their order was unreliable.", "cross_sections": "Missed badly. 30 of 44 got a value. The 16 that release under three times their relaxation energy were off by a median factor of 10, and by up to 10⁵. The other 14 were off by a median factor of about 6,000, and by up to 10¹⁰ or more, nearly all too low, as were all 7 at attractive centres.", "barriers": "Missed. The cross-sections' own had a value for only 11, which missed by 0.02 eV on average, or as much as their size. Of the 16 classical barriers on the curves, 8 were under 0.1 eV, and the rest were 0.12 to 2.3 eV. So a high barrier or a small cross-section here doesn't show that the real capture is slow."}, "known_error": "A random sample, of 69 levels of 25 defects, was repeated in HSE06 in a cell about twice as large, at one k-point. In gaps over 2 eV the levels moved by 0.3% of the gap on average, the relaxation energies by 1.5% of their mean and the barriers by 5% of theirs. In narrower gaps those were 1.3%, 7% and 27%, the last mostly in a few cases. Cross-sections typically moved under twofold, but at worst by over 10⁵ (in Ge). By the later, fuller set of those repeats, about one in nine distances between the minima, and one in seven Huang–Rhys factors, moved by 10% or more. Searching 26 crossings in all coordinates changed their barriers by about 20% of their mean, and lowered 5 by over 0.1 eV. In a small cell, VASP's HSE06 repeated 172 sums of the two relaxation energies to 0.3% of their mean in the wider gaps, and to 0.5% in the narrower. In one more it ended in another electronic state, and was 55% higher. A barrier that rests on an extended curve is rough. Searching 61 defects again, with three times the random moves, found a lower state at 7 of their 183 stable charges (4%).", "definitions": "Q is the mass-weighted distance along the straight line from the higher charge's minimum (x = 0) to the lower's (x = 1). A charge's relaxation energy is its energy at the other's structure above its own minimum. Its phonon energy is from the cell's curvature along Q about that minimum, and its Huang–Rhys factor counts the phonons in its relaxation. A barrier on the curves is the least classical energy at which the two states meet, with the carrier at its band's edge. Tunnelling or a crossing off the line can make a real activation energy far lower, and a repulsive centre's field adds to it. Marcus's is (released − λ)²/4λ, for the mean relaxation energy λ, where the two are within twofold. A capture is inverted if it releases more than the final charge's relaxation energy. Light's energies are vertical ones, between the level and that band's edge. They're given where they lie in the gap and both charges keep the carrier on the defect, and don't show that it glows. A width is at half height, for a Gaussian. It takes one vibration along the line for all those in the cell, and so is narrower than they would give wherever soft and stiff ones both take part. A cross-section is for direct capture by many phonons alone, into one final structure, and is the coefficient over √(3kT/m), with the density-of-states mass. It leaves out capture through excited or hydrogen-like states, other vibrations, Auger capture and light, so a real one can be far larger. The carrier is taken to be in its band, though many oxides trap holes by themselves. A host's atom between the sites, with an empty site beside it, has sometimes just swung aside by about 1 Å, with its bonds whole. A small v is a vacancy.", "notes_with_values_in_HSE06_unless_they_name_another_method": ["Some of these results are doubtful; see the notes after them."], "band_gap_eV": {"HSE06": 5.77, "DD-r²SCAN": 6.95, "HISS": 6.62, "r²SCAN": 4.99}, "level_above_valence_band_eV": {"HSE06": 3.62, "DD-r²SCAN": 4.02, "HISS": 4.11, "r²SCAN": 2.8}, "distance_between_the_minima_u½Å": {"HSE06": 1.92, "DD-r²SCAN": 1.9, "HISS": 1.91, "r²SCAN": 1.92}, "longest_move_of_an_atom_Å": {"HSE06": 1.18, "DD-r²SCAN": 1.18, "HISS": 1.18, "r²SCAN": 1.17}, "part_of_each_relaxation_energy_from_ions_beyond_the_cell_eV": 0.21, "states": [{"charge": 1, "net_spin_μB": 0, "structure_in_HSE06": "One H lies between the sites, with 1 N at 1.03 Å.", "relaxation_energy_eV": {"HSE06": 4.31, "DD-r²SCAN": 4.49, "HISS": 4.81, "r²SCAN": 3.78}, "phonon_energy_meV": {"HSE06": 344, "DD-r²SCAN": 351, "HISS": 356, "r²SCAN": 339}, "Huang_Rhys_factor": {"HSE06": 14.0, "DD-r²SCAN": 14.0, "HISS": 14.0, "r²SCAN": 12.0}}, {"charge": 0, "net_spin_μB": 1, "structure_in_HSE06": "One H lies between the sites, with 9 N at 2.44 to 2.81 Å and 3 Si at 2.68 Å. Only an atom's twelve nearest neighbours are counted, and others may be as near as the last.", "relaxation_is_a_rough_one_from_an_extended_curve_in": "HSE06, DD-r²SCAN, HISS and r²SCAN", "relaxation_energy_eV": {"HSE06": 2.77, "DD-r²SCAN": 2.78, "HISS": 2.77, "r²SCAN": 2.53}, "phonon_energy_meV": {"HSE06": 66, "DD-r²SCAN": 68, "HISS": 70, "r²SCAN": 65}, "Huang_Rhys_factor": {"HSE06": 41.0, "DD-r²SCAN": 40.0, "HISS": 38.0, "r²SCAN": 37.0}}], "electron_capture": {"reaction": "H_i(+1) + e⁻ → H_i(0)", "centre": "attractive", "energy_released_eV": {"HSE06": 2.15, "DD-r²SCAN": 2.94, "HISS": 2.52, "r²SCAN": 2.19}, "barrier_rests_on_an_extended_curve_in": "HSE06, DD-r²SCAN, HISS and r²SCAN", "barrier_on_the_curves_eV": {"DD-r²SCAN": 0.01, "HISS": 0.02, "r²SCAN": 0.04}, "Marcus's_barrier_eV": {"HSE06": 0.14, "DD-r²SCAN": 0.03, "HISS": 0.11, "r²SCAN": 0.07}, "no_cross_section": "No usable electron–phonon coupling was obtained."}, "hole_capture": {"reaction": "H_i(0) + h⁺ → H_i(+1)", "centre": "neutral", "energy_released_eV": {"HSE06": 3.62, "DD-r²SCAN": 4.02, "HISS": 4.11, "r²SCAN": 2.8}, "barrier_on_the_curves_eV": {"DD-r²SCAN": 0.09}, "Marcus's_barrier_eV": {"HSE06": 0.0, "DD-r²SCAN": 0.01, "HISS": 0.01, "r²SCAN": 0.01}, "no_cross_section": "No usable electron–phonon coupling was obtained."}, "agreement_between_methods": {"the_level_lies": {"in the gap's upper half": "HSE06, DD-r²SCAN, HISS and r²SCAN"}, "the_lower_barrier_on_the_curves_is": {"neither, within 0.05 eV or both too high": "HSE06", "the electron's": "DD-r²SCAN, HISS and r²SCAN"}, "the_electron's_capture_is": {"not inverted": "HSE06, HISS and r²SCAN", "inverted": "DD-r²SCAN"}, "the_hole's_capture_is": {"not inverted": "HSE06, DD-r²SCAN, HISS and r²SCAN"}, "range_of_λ_among_the_hybrids_as_percent_of_its_mean": 7}, "atoms_in_HSE06": {"orbital_that_takes_the_carrier": "By Löwdin's projections at x = 0.5 and one k-point, which can make like atoms differ, it has 59% on H1 (mostly s) and 25% on N1 (mostly p), and 1% on the half of the atoms that is furthest from the defect.", "bonds_and_near_distances_that_change_most_Å_from_+1_to_0": ["N1–H1 1.030 → 2.436", "Si1–N1 1.865 → 1.739", "Si3–N1 1.846 → 1.737", "N1–Si2 1.846 → 1.737", "Si1–N4 1.690 → 1.729", "Si3–N5 1.701 → 1.727"], "columns": "atom | place at x = 0, in Å from the defect's middle | move to x = 1, in Å | moments at x = 0 and 1, in μB | Bader charges likewise", "nearest_atoms": ["H1 | 0.00 0.00 0.00 | 0.76 0.90 0.00 | 0.00 0.62 | 0.41 -0.02", "N1 | -0.51 -0.90 0.00 | -0.13 -0.20 0.00 | 0.00 0.05 | -2.03 -2.39", "Si1 | 1.09 -1.86 0.00 | -0.12 0.09 0.00 | 0.00 0.03 | 3.17 3.19", "Si2 | -1.50 -0.60 1.53 | 0.04 -0.03 -0.07 | 0.00 0.01 | 3.18 3.19", "Si3 | -1.50 -0.60 -1.53 | 0.04 -0.03 0.07 | 0.00 0.01 | 3.17 3.19", "N2 | -0.26 3.06 0.00 | -0.02 0.04 0.00 | 0.00 0.05 | -2.39 -2.39", "N3 | 3.14 0.69 0.00 | 0.04 0.00 0.00 | 0.00 0.05 | -2.39 -2.39", "N4 | 0.75 -3.52 0.00 | 0.01 0.03 0.00 | 0.00 0.00 | -2.39 -2.39", "N5 | -3.04 -1.30 -1.43 | -0.01 0.01 -0.02 | 0.00 0.00 | -2.39 -2.39"]}, "curves_in_HSE06": {"columns": "x | Q in u½Å | the cell's energy in eV above its own minimum, of H_i(+1) | of H_i(0). Brackets mark a point that the curve leaves out, as one charge's electrons are changing their state there or before it, and a dash one that wasn't obtained.", "points": ["-0.19 | -0.37 | 2.664 | –", "-0.15 | -0.29 | 1.449 | –", "-0.11 | -0.21 | 0.630 | –", "-0.08 | -0.15 | 0.273 | (2.377)", "0.00 | 0.00 | 0.000 | (2.067)", "0.10 | 0.19 | 0.284 | (1.754)", "0.20 | 0.38 | 0.873 | 1.410", "0.30 | 0.58 | 1.540 | 1.053", "0.40 | 0.77 | 2.178 | 0.740", "0.50 | 0.96 | 2.737 | 0.493", "0.60 | 1.15 | 3.196 | 0.306", "0.70 | 1.34 | 3.551 | 0.169", "0.80 | 1.54 | 3.810 | 0.075", "0.90 | 1.73 | 3.988 | 0.019", "1.00 | 1.92 | 4.101 | 0.000", "1.26 | 2.41 | 4.206 | 0.125", "1.51 | 2.90 | 4.261 | 0.511", "1.77 | 3.39 | 4.510 | 1.181", "2.02 | 3.88 | (5.262) | 2.250"]}, "host_crystal": {"primitive_cell_Å": ["0.0000 0.0000 -2.9061", "3.8027 -6.5865 0.0000", "-7.6055 0.0000 0.0000"], "supercell_matrix": [[0, 2, 1], [0, 1, -1], [-4, -1, 0]], "nearest_image_Å": 13.2, "means_over_directions_in_r²SCAN": {"optical_permittivity": 4.02, "static_permittivity": 7.75, "mean_longitudinal_optical_phonon_meV": 130}, "masses_of_one_band_and_valley_in_HSE06": {"electron": {"density_of_states": 0.71, "harmonic_mean": 0.47}, "hole": {"density_of_states": 1.0, "harmonic_mean": 0.96}}}, "notes_on_the_results": {"notes_with_values_in_HSE06_unless_they_name_another_method": ["This H_i(+1) lies 0.34 eV above the lowest that was found at that charge, and so is metastable. The level between the two charges' lowest states is at 3.96 eV from the valence band's edge.", "At the other charge's structure H_i(+1) has a lower electronic state than the one whose values are given: by 0.25 eV in HSE06 (net spin 0 μB), 0.32 eV in DD-r²SCAN (net spin 2 μB), 0.24 eV in HISS (net spin 2 μB) and 0.47 eV in r²SCAN (net spin 0 μB).", "H_i(0) is never the lowest charge (a negative U), by at least 0.63 eV: +1 and -1 are equal at 3.33 eV from the valence band's edge.", "In HSE06 the curves leave out one or more points at or between the minima, from where the energy or slope breaks from their trend, so barriers beyond that are less sure.", "In HSE06, DD-r²SCAN, HISS and r²SCAN an atom moves by over 0.6 Å, so one straight vibration describes the change only roughly."]}, "run_times": ["HSE06 relaxation and search for lower electronic states in our DFT code, 4 runs (169 atoms): 17 to 24 s each on one H200.", "HSE06 in our DFT code: both charges' relaxations, the points of both curves, and the searches for lower electronic states (169 atoms): 165 s on one H200.", "HSE06 relaxation of the perfect supercell, and band edges in the primitive cell, in our DFT code (168 atoms): 27 s on one H200.", "HSE06 electron–phonon couplings with the band edges in our DFT code (169 atoms): 43 s on one H200.", "DD-r²SCAN in our DFT code: both charges' relaxations, the points of both curves, and the searches for lower electronic states (169 atoms): 221 s on one H200.", "DD-r²SCAN relaxation of the perfect supercell, and band edges in the primitive cell, in our DFT code (168 atoms): 17 s on one H200.", "HISS in our DFT code: both charges' relaxations, the points of both curves, and the searches for lower electronic states (169 atoms): 231 s on one H200.", "HISS relaxation of the perfect supercell, and band edges in the primitive cell, in our DFT code (168 atoms): 37 s on one H200.", "r²SCAN in our DFT code: both charges' relaxations, the points of both curves, and the searches for lower electronic states (169 atoms): 380 s on 32 vCPUs (AMD EPYC).", "r²SCAN relaxation of the perfect supercell, and band edges in the primitive cell, in our DFT code (168 atoms): 12 s on 32 vCPUs (AMD EPYC)."]}